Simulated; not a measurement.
{"formula": "Tl2MnBr5", "space_group": "Cm", "property": "effective masses", "method": {"name": "r²SCAN+U+rVV10 without spin–orbit coupling or phonons, as the bare bands' conductivity masses, averaged over each edge's carriers at 300 K", "program": "The DFT code and BoltzTraP2 26.3.1", "known_error": "We have no test on magnets, whose masses depend strongly on the functional and the U."}, "notes": ["A carrier's mass is the harmonic mean over directions.", "The distance to the next band is the least at one k-point, among the states within 0.1 eV of the edge.", "A density-of-states mass is that of one band with both spins which would hold as many carriers.", "Spin–orbit coupling on its heavy atoms can change the masses markedly.", "The moments are held in their order, which a real crystal may have lost at 300 K. Another order, even of nearly the same energy, can halve or double a heavy mass.", "Values are capped at 50 mₑ. A heavier mass is only rough, and the interpolation's noise can make it far too light.", "These masses can depend strongly on the U, and with the same U two codes differed by a quarter in one of our tests. Real carriers in such a crystal may hop as small polarons, which are left out.", "Coordinates of k are in the reciprocal axes of the conventional cell.", "The remaining notes are on the crystal's structure and ground state.", "In our tests on five chlorides and bromides, the gap in r²SCAN with a U was up to 1.5 eV too narrow.", "r²SCAN+U+rVV10 can choose the wrong magnetic order, or give one to a crystal that really has none."], "caution": "Some of these results are doubtful; see the notes after them.", "structure": {"cell": {"a": 11.669, "b": 7.47, "c": 7.697, "beta": 128.66}, "sites": [["Tl", "2a", 0, 0, 0], ["Tl", "2a", 0.4981, 0, 0.4499], ["Mn", "2a", 0.2217, 0, 0.6822], ["Br", "2a", 0.9509, 0, 0.3828], ["Br", "4b", 0.2413, 0.2307, 0.9299], ["Br", "4b", 0.2826, 0.232, 0.5215]], "relaxed_in": "r²SCAN+U+rVV10 (U = 1.7 eV on Mn)", "starting_structure": "a calculated one from the Open Quantum Materials Database"}, "values": {"electron_mass_mₑ": 1.6, "electron_masses_by_direction_mₑ": {"along b": 1.0, "along c": 1.2, "normal to the bc plane": "over 50"}, "electron_density_of_states_mass_mₑ": 2.7, "effective_density_of_conduction_states_at_300_K_per_cm3": 1.1e+20, "conduction_bottom_at": "zone-boundary point k = (0.5, 0.5, −0.5)", "distance_to_the_next_conduction_band_of_its_spin_eV": 3.03, "distance_to_the_conduction_bottom_of_the_other_spin_eV": 2.54, "hole_mass_mₑ": 1.5, "hole_masses_by_direction_mₑ": {"at 6° from the normal to the ab plane": 0.84, "along b": 1.6, "at 6° from a": 5.9}, "hole_density_of_states_mass_mₑ": 2.4, "effective_density_of_valence_states_at_300_K_per_cm3": 9.1e+19, "valence_top_at": "near k = (0.64, 0, −0.32)", "distance_to_the_next_valence_band_of_its_spin_eV": 0.15, "distance_to_the_valence_top_of_the_other_spin_eV": 0.35}, "ground_state": {"method": "r²SCAN+U+rVV10", "program": "dft", "energy_above_hull_meV_per_atom": 93, "magnetic_order": "ferromagnetic"}, "notes_on_the_results": {"notes": ["Electrons, whose edge lies at the zone-boundary point k = (0.5, 0.5, −0.5): 1.01 mₑ along b, 1.17 along c and 100 normal to the bc plane, with a harmonic mean of 1.62. Their density-of-states mass, that of one band with both spins which would hold as many carriers as all their valleys do, is 2.72 mₑ. At the edge's own wavevector, the next band of its spin lies 3.12 eV higher. Among the states within 0.1 eV of the edge, that vertical distance falls to about 3.03 eV. The other spin's edge lies about 2.54 eV higher.", "The gap of these bands, 0.57 eV, is well under HSE06's, 1.18, but HSE06 can overstate the gaps of such compounds, so either may be the nearer.", "The real crystal may be a metal, without these band edges.", "The remaining notes are on the crystal's structure and ground state.", "The crystal's relaxation began in space group I4mm with 8 atoms in the primitive cell, and didn't keep that symmetry."]}, "run_times": {"this_property": ["r²SCAN+U+rVV10 single point with band energies, 6 runs (8 atoms, 144 k-points, spin-polarised): from 19 s (bands at 57 k-points) to 60 s (bands at 320 k-points) on 16 vCPUs (Intel Xeon), summing to 4.3 min.", "BoltzTraP2, band interpolation and Boltzmann transport (8 atoms, 6 bands, 568 irreducible k-points): 11 s on 4 vCPUs (Intel Xeon).", "Together these used 69 vCPU-minutes."]}}